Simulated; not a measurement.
{"formula": "Pb(PF6)Br", "space_group": "P1", "property": "Bader charges", "method": {"name": "r²SCAN, with Bader's analysis of the density", "program": "our DFT code", "known_error": "In our tests on over 100 crystals, our DFT code's and VASP's mean charges of an element differed by 0.01 e in the median, and by about 0.3 e at most, in perchlorates, where our DFT code's match a calculation with all the electrons."}, "notes": ["A Bader charge is not an oxidation state: in a salt it's usually smaller, and in an alloy it also counts how the atoms share the space.", "Our own script averages the atoms' charges, and gives any maximum of the density on a bond between two like atoms of a non-metal or metalloid to those atoms.", "The values leave out spin–orbit coupling.", "The remaining notes are on the crystal's structure and ground state.", "Without spin–orbit coupling, the gap in r²SCAN of a halide of Tl or Pb is typically about 10% too narrow.", "With spin–orbit coupling a gap in r²SCAN is usually too narrow, so it needn't be nearer the real one than the gap without."], "values": {"mean_charges_e": {"Pb": 1.46, "P": 3.99, "Br": -0.55, "F": -0.82}, "mean_basin_volumes_Å3": {"Pb": 25.1, "P": 2.2, "Br": 38.6, "F": 14.2}}, "structure": {"cell": {"a": 4.662, "b": 4.962, "c": 6.945, "alpha": 90.84, "beta": 97.91, "gamma": 106.91}, "sites": [["Pb", "1a", 0, 0, 0], ["P", "1a", 0.7069, 0.079, 0.4255], ["Br", "1a", 0.3103, 0.6083, 0.8933], ["F", "1a", 0.3928, 0.8702, 0.4592], ["F", "1a", 0.5394, 0.1617, 0.2145], ["F", "1a", 0.6509, 0.3319, 0.5392], ["F", "1a", 0.7719, 0.8197, 0.3042], ["F", "1a", 0.8819, 0.9908, 0.6232], ["F", "1a", 1.0222, 0.2798, 0.3727]], "relaxed_in": "r²SCAN", "starting_structure": "a calculated one from the Alexandria database"}, "ground_state": {"method": "r²SCAN", "program": "our DFT code", "energy_above_hull_meV_per_atom": 32, "magnetic_order": "none"}, "run_times": {"this_property": ["Our DFT code, r²SCAN single point with Bader charges (9 atoms, 252 k-points): 25 s on 16 vCPUs (Intel Xeon)."]}}